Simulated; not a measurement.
{"formula": "PbO", "space_group": "P4/nmm", "property": "self-trapping of a carrier as a small polaron", "of": {"carrier": "electron"}, "method": {"name": "r²SCAN+rVV10 supercell at one k-point, searched from several distortions in PBEsol, with the carrier's self-interaction avoided by taking its energy from an orbital of the distorted, neutral cell and its forces from a run with a twentieth of it", "program": "VASP 6.6.1, with our DFT code for the permittivities", "known_error": "In 34 cases in oxides and halides, of which only three were free holes, it agreed with measurement on whether a carrier traps itself."}, "notes": ["A starting distortion around a single atom was calculated for Pb, and for no other element.", "The values leave out spin–orbit coupling.", "The remaining notes are on the crystal's structure and ground state.", "The gap in r²SCAN+rVV10 is typically 20 to 30% too narrow, by our tests."], "structure": {"origin_choice": 2, "cell": {"a": 3.979, "c": 5.012}, "sites": [["Pb", "2c", 0.25, 0.25, 0.2363], ["O", "2a", 0.75, 0.25, 0]], "relaxed_in": "r²SCAN+rVV10", "starting_structure": "a measured one from the Crystallography Open Database"}, "values": {"trapping_energy_eV": 0.0}, "ground_state": {"method": "r²SCAN+rVV10", "program": "our DFT code", "energy_above_hull_meV_per_atom": 0, "magnetic_order": "none"}, "notes_on_the_results": {"notes": ["The supercell has 48 atoms, and its images lie 10.2 Å apart. In that cell, at one mean-value k-point, away from Γ, VASP relaxed three starting distortions with PBEsol, in which none bound the electron, and then the likeliest of them with r²SCAN+rVV10. In r²SCAN+rVV10, at that k-point, the undistorted cell's lowest empty orbital is 71% on Pb and 29% on O, counting only what lies within spheres about the atoms, which would miss much of it if it is s-like.", "No self-trapped electron was found. From the likeliest starting structure it spread too far to count as localised in both functionals, even when the forces that it exerts on the atoms were artificially increased. So the trapping energy is given as 0. A large polaron, wider than the cell, isn't ruled out."]}, "run_times": {"this_property": ["Our DFT code, r²SCAN single point, 2 runs (4 atoms): 4 s (108 k-points) and 4 s (490 k-points) on 4 vCPUs (Intel Xeon).", "Our DFT code, r²SCAN single point with band energies, 2 runs (4 atoms, 108 k-points): 3 s (bands at 89 k-points) and 4 s (bands at 13 k-points) on 4 vCPUs.", "Our DFT code, r²SCAN DFPT Γ-point phonons, permittivity and Born charges with their ground state (4 atoms, 192 k-points, further k-points of its own for the field's response): 22 s on 4 vCPUs (AMD EPYC)."]}}